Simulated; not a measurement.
{"what": "The passage of one Al atom through monolayer 1H-MoTe₂ with O in place of one Te of the upper face.", "series": ["Metals through monolayer 1H-MoTe₂ with O in place of one Te of the upper face (the metal changes)", "Al through openings in monolayer 1H-MoTe₂ (the opening changes)", "Al through sheets with O in place of one chalcogen of the upper face (the sheet changes)"], "method": "Plane-wave PAW DFT in our DFT code, with a smooth cutoff about 540 eV, Gaussian smearing of 0.01 eV, a dipole correction and a search for lower electronic states at each minimum and top. Structures, and every value that names no other method, are from r²SCAN+rVV10 on Γ alone, at its own lattice constant. The values of HSE06+rVV10, rev-vdW-DF2, RPBE are single points at those structures, and not their own minima or saddles. HSE06's rVV10 has our DFT code's own fitted damping. RPBE has no dispersion. Each value under energies includes the change that r²SCAN+rVV10 gave on a Γ-centred 3×3 k-mesh. The periodic cell is neutral, with one guest, and the sheet free-standing, with no substrate, metal film or field. Energies are static, with no zero-point or thermal terms, and with collinear spin and no spin–orbit coupling.", "search": "The learned potential PET-MAD-S 1.6 proposed the structures: it dropped the atom on up to ten spots of each face (or of one, where they're alike) and put it at 16 random places in the sheet, all within 2.6 Å of the defect's middle, and relaxed 14 ways through, of which 2 had their minima relaxed in DFT. The minima and tops given here were then relaxed in r²SCAN+rVV10, with every atom free and the cell fixed, the tops by a climbing elastic band. The atom was also dropped into the widest channel in r²SCAN+rVV10 itself. The path is the lowest over all those hops, which may be joined through copies by symmetry. Hops that looked far lower than the highest weren't climbed. No path was tried on which the atom stays behind in place of one of the sheet's, so a lower route may exist.", "lab_check": "The barriers are unchecked, as we found no measured one for a metal's passage through a known opening. Against related measurements, mostly on supported sheets or bulk crystals, r²SCAN+rVV10 missed two of our marks. Taking a top under the free atom's energy plus 0.3 eV as passable, it gave 4 of 5 reported outcomes (3 of them inferred with DFT's help), but not the only one that was blocked, Au at bilayer silica. For K on graphene it gave a binding 46% (0.46 eV) stronger, and a height just over 7% lower, than those on graphite, against marks of 25% and 7%. It met our marks on 6 bond lengths in graphene's holes (1.2% off on average; 4 are EXAFS fits of N-doped carbon powders) and on adatoms' sites and magnetism (5 of 6 right, but not Co's site).", "known_errors": "The search can miss a lower path or minimum. A second one, with other random starts and twice the effort, moved 5 of 58 random cases' barriers by over 0.1 eV: one down by 0.4 eV (53%), and four up by 8 to 14%. Another learned potential led DFT to a barrier over 0.1 eV lower in 2 of 27 (by 4 to 5%), and to such a deeper minimum in 1 of 28 (by 7% of its binding). Cells about twice as large moved 10 barriers by 0.05 eV on average (1.5% of their mean, but 45% of the smallest), and their binding energies by up to 7%, though the cases that depend most on the k-mesh weren't among them. In 4 cases VASP, on the same structures, differed by up to 0.02 eV in the barrier (at most 8%) and up to 0.13 eV in the binding energy (29% of that one).", "definitions": "A minimum counts if the guest has pulled none of the sheet's atoms from its place and lies within 3.4 Å of the defect's axis, or else only where no other was found. A landing is the lowest such one that an atom dropped from that side relaxed into, which can lie within the sheet, or at which the proposed paths stopped at over 2.3 Å from the middle on that side, if the way from there has the same top. A barrier is the path's top over that landing, so it leaves out the energy to get away again afterwards. The binding energy is the free atom's and the empty sheet's, less that of the deepest minimum that counts, which needn't lie on the path. A height is over the sheet's middle plane, as that lies about the atom. The solid metal is fcc Al.", "empty_sheet": {"cell": "Mo21O1Te41", "unstrained_lattice_constant_A": 3.54, "faces_are_alike": false, "widest_straight_channel_radius_to_the_nuclei_A": 1.92, "cell_moment_muB": {"r²SCAN+rVV10": 0.0, "HSE06+rVV10": 0.0, "rev-vdW-DF2": 0.0, "RPBE": 0.0}, "highest_filled_and_lowest_empty_level_from_the_upper_vacuum_eV": {"r²SCAN+rVV10": [-5.13, -4.0], "HSE06+rVV10": [-5.37, -3.89]}, "about": "This is the lowest form that was found from starts near the plain cut. One whose atoms have hopped to other sites could be lower.", "largest_move_as_the_opening_relaxed_A": 0.35}, "free_atom_moment_muB": {"r²SCAN+rVV10": 1.0, "HSE06+rVV10": 1.0, "rev-vdW-DF2": 1.0, "RPBE": 1.0}, "energies": {"barrier_from_above_eV": {"r²SCAN+rVV10": 2.4, "HSE06+rVV10": 2.58, "rev-vdW-DF2": 2.59, "RPBE": 2.27}, "barrier_from_below_eV": {"r²SCAN+rVV10": 1.31, "HSE06+rVV10": 1.47, "rev-vdW-DF2": 1.53, "RPBE": 1.45}, "binding_energy_eV": {"r²SCAN+rVV10": 2.71, "HSE06+rVV10": 3.04, "rev-vdW-DF2": 2.51, "RPBE": 1.89}, "top_over_the_free_atom_eV": {"r²SCAN+rVV10": -0.31, "HSE06+rVV10": -0.47, "rev-vdW-DF2": 0.07, "RPBE": 0.38}, "deepest_minimum_over_the_solid_metal_eV": {"r²SCAN+rVV10": 1.02}, "top_over_the_solid_metal_eV": {"r²SCAN+rVV10": 3.42}, "deepest_minimum_over_an_adatom_on_the_perfect_sheet_eV": {"r²SCAN+rVV10": -1.25, "HSE06+rVV10": -1.29, "rev-vdW-DF2": -1.19, "RPBE": -0.95}, "top_over_an_adatom_on_the_perfect_sheet_eV": {"r²SCAN+rVV10": 1.15, "HSE06+rVV10": 1.28, "rev-vdW-DF2": 1.4, "RPBE": 1.31}}, "agreement": {"barrier_from_above": "The 4 functionals span 0.32 eV (13% of r²SCAN+rVV10's value), and agree on the sign.", "binding_energy": "The 4 functionals span 1.15 eV (42% of r²SCAN+rVV10's value), and agree on the sign.", "top_over_the_free_atom": "The 4 functionals span 0.85 eV (274% of r²SCAN+rVV10's value), and differ in sign."}, "rates": {"about": "log₁₀ of the passages a second of an atom at the upper landing, by Arrhenius's law with an assumed, and not calculated, attempt frequency of 10¹³ per second. It leaves out getting away on the far side, and the atom's leaving by easier ways.", "at_100_C": {"r²SCAN+rVV10": -19.4, "HSE06+rVV10": -21.8, "rev-vdW-DF2": -22.0, "RPBE": -17.7, "spread_in_decades": 4.3}, "at_400_C": {"r²SCAN+rVV10": -5.0, "HSE06+rVV10": -6.3, "rev-vdW-DF2": -6.4, "RPBE": -4.0, "spread_in_decades": 2.4}}, "landing_from_above": {"height_A": 2.85, "nearest_neighbours_A": {"O": [1.82]}, "guest_hirshfeld_moment_muB": 0.01, "guest_bader_charge_e": 0.95, "largest_move_of_a_sheet_atom_A": 0.16, "cell_moment_muB": {"r²SCAN+rVV10": 1.0, "HSE06+rVV10": 1.0, "rev-vdW-DF2": 1.0, "RPBE": 1.0}, "highest_filled_and_lowest_empty_level_from_the_upper_vacuum_eV": {"r²SCAN+rVV10": [-4.35, -3.97], "HSE06+rVV10": [-4.76, -3.87]}}, "landing_from_below": {"height_A": -3.7, "nearest_neighbours_A": {"Te": [2.86, 2.86, 2.9]}, "guest_hirshfeld_moment_muB": 0.01, "guest_bader_charge_e": 0.75, "largest_move_of_a_sheet_atom_A": 0.19, "cell_moment_muB": {"r²SCAN+rVV10": 1.0, "HSE06+rVV10": 1.0, "rev-vdW-DF2": 1.0, "RPBE": 1.0}, "highest_filled_and_lowest_empty_level_from_the_upper_vacuum_eV": {"r²SCAN+rVV10": [-4.5, -4.02], "HSE06+rVV10": [-4.95, -3.92]}}, "top_of_the_path": {"height_A": -2.52, "nearest_neighbours_A": {"Te": [2.51, 2.51, 2.54], "Mo": [2.74]}, "guest_hirshfeld_moment_muB": 0.12, "guest_bader_charge_e": 1.63, "sheet_bonds_opened": ["Mo–Te from 2.74 to 3.39 Å", "Mo–Te from 2.73 to 3.65 Å"], "largest_move_of_a_sheet_atom_A": 0.65, "cell_moment_muB": {"r²SCAN+rVV10": 1.0, "HSE06+rVV10": 1.0, "rev-vdW-DF2": 1.0, "RPBE": 1.0}, "highest_filled_and_lowest_empty_level_from_the_upper_vacuum_eV": {"r²SCAN+rVV10": [-4.62, -4.01], "HSE06+rVV10": [-4.87, -3.93]}, "energy_of_bending_the_sheet_alone_eV": 2.66}, "path": {"about": "From above to below, in r²SCAN+rVV10, without the finer mesh. Energies count from the landing from above, and the images' include the smearing's entropy.", "steps": [{"minimum_eV": 0.0, "height_A": 2.85, "nearest_neighbours_A": {"O": [1.82]}}, {"hop": "climbed", "top_eV": 1.56, "images_height_A": [2.85, 2.85, 2.6, 2.19, 1.53, 1.2, 1.02], "images_eV": [0.0, 0.02, 0.6, 1.32, 1.56, 1.26, 0.78], "images_cell_moment_muB": [1.0, 1.0, 1.0, 1.0, 1.0, 1.0, 1.0]}, {"minimum_eV": 0.78, "height_A": 1.02, "nearest_neighbours_A": {"O": [1.78], "Te": [2.51, 2.74], "Mo": [2.59, 2.72, 2.84]}}, {"hop": "not climbed, as it looked far lower than the highest"}, {"minimum_eV": 0.79, "height_A": 0.53, "nearest_neighbours_A": {"O": [1.87], "Mo": [2.53, 2.73, 2.73], "Te": [2.57, 2.7]}}, {"hop": "climbed", "top_eV": 2.4, "images_height_A": [0.53, 0.01, -0.46, -0.78, -1.06, -1.73, -2.52, -3.06, -3.7], "images_eV": [0.79, 0.92, 1.19, 1.32, 1.41, 1.92, 2.4, 1.73, 1.07], "images_cell_moment_muB": [1.0, 1.0, 1.0, 1.0, 1.0, 1.0, 1.0, 1.0, 1.0]}, {"minimum_eV": 1.07, "height_A": -3.7, "nearest_neighbours_A": {"Te": [2.86, 2.86, 2.9]}}], "crosses_this_far_from_the_axis_A": 2.0, "higher_paths_tops_eV": [2.58]}, "structures": {"about": "Cartesian positions in Å, from r²SCAN+rVV10, of the guest and of 24 of the sheet's atoms about its way.", "cell": [[15.928, 3.065, 0.0], [-10.619, 12.261, 0.0], [0.0, 0.0, 18.0]], "empty": ["Mo -1.58 0.92 -0.10", "O 0.00 0.00 0.85", "Te 0.00 0.00 -2.14", "Te -1.72 2.95 1.76", "Te -1.78 3.04 -1.80", "Mo 3.52 -2.03 -0.02", "Mo 1.58 0.91 -0.10", "Te 3.41 0.01 1.76", "Te 3.52 0.02 -1.80", "Mo 0.00 4.06 -0.02", "Te 1.72 2.94 1.76", "Te 1.78 3.03 -1.80", "Mo -1.74 -5.09 0.02", "Te -0.01 -6.12 1.84", "Te 0.00 -6.14 -1.77", "Mo -3.52 -2.03 -0.02", "Te -1.69 -2.96 1.76", "Te -1.75 -3.06 -1.80", "Te -3.40 0.02 1.76", "Te -3.52 0.02 -1.80", "Mo 1.74 -5.09 0.02", "Mo 0.00 -1.82 -0.10", "Te 1.69 -2.96 1.76", "Te 1.74 -3.06 -1.80"], "landing_from_above": ["Al -0.01 -0.46 2.69", "Mo -1.63 0.99 -0.10", "O 0.00 0.11 0.96", "Te 0.00 0.07 -2.09", "Te -1.73 3.00 1.76", "Te -1.79 3.08 -1.82", "Mo 3.51 -2.02 -0.01", "Mo 1.64 0.99 -0.10", "Te 3.42 0.02 1.77", "Te 3.52 0.02 -1.81", "Mo 0.00 4.07 -0.03", "Te 1.73 2.99 1.76", "Te 1.79 3.07 -1.81", "Mo -1.76 -5.20 0.02", "Te -0.01 -6.16 1.85", "Te 0.00 -6.18 -1.78", "Mo -3.52 -2.02 -0.01", "Te -1.69 -3.01 1.73", "Te -1.72 -3.09 -1.75", "Te -3.41 0.01 1.77", "Te -3.51 0.02 -1.81", "Mo 1.75 -5.20 0.03", "Mo -0.01 -1.75 -0.09", "Te 1.68 -3.00 1.73", "Te 1.71 -3.09 -1.75"], "landing_from_below": ["Al 0.00 -2.28 -3.83", "Mo -1.59 0.96 -0.12", "O 0.00 0.09 0.82", "Te 0.00 0.16 -2.25", "Te -1.73 2.96 1.76", "Te -1.80 3.09 -1.80", "Mo 3.53 -2.00 -0.03", "Mo 1.60 0.96 -0.12", "Te 3.39 0.03 1.75", "Te 3.53 0.04 -1.82", "Mo -0.01 4.07 -0.02", "Te 1.72 2.95 1.76", "Te 1.80 3.09 -1.80", "Mo -1.75 -5.23 0.02", "Te -0.01 -6.16 1.87", "Te 0.00 -6.21 -1.79", "Mo -3.54 -2.00 -0.03", "Te -1.65 -2.99 1.66", "Te -1.76 -3.13 -1.74", "Te -3.37 0.02 1.75", "Te -3.53 0.04 -1.82", "Mo 1.74 -5.23 0.03", "Mo -0.01 -1.68 -0.18", "Te 1.64 -2.98 1.66", "Te 1.75 -3.12 -1.74"], "top_of_the_path": ["Al -0.17 -1.98 -2.67", "Mo -1.62 0.97 -0.21", "O -0.01 0.07 0.71", "Te 0.03 0.51 -2.47", "Te -1.73 2.92 1.72", "Te -1.82 3.16 -1.82", "Mo 3.56 -2.03 0.03", "Mo 1.59 1.02 -0.15", "Te 3.37 0.03 1.76", "Te 3.54 0.03 -1.77", "Mo 0.00 4.08 -0.01", "Te 1.71 2.95 1.78", "Te 1.83 3.15 -1.80", "Mo -1.77 -5.19 -0.05", "Te -0.04 -6.12 1.84", "Te 0.01 -6.21 -1.79", "Mo -3.58 -2.02 -0.12", "Te -1.66 -2.98 1.58", "Te -2.20 -3.37 -2.15", "Te -3.36 -0.02 1.69", "Te -3.55 0.05 -1.88", "Mo 1.74 -5.17 0.04", "Mo 0.25 -1.76 0.04", "Te 1.77 -3.06 1.83", "Te 1.90 -3.16 -1.76"]}, "run_times": ["relaxation with r²SCAN+rVV10 in our DFT code (3 atoms): 9 s on 8 vCPUs (AMD EPYC).", "starting structures, relaxed by the learned potential PET-MAD-S 1.6 (63 atoms): 37 s on 4 vCPUs (AMD EPYC).", "r²SCAN+rVV10 relaxations in our DFT code, with searches for lower electronic states, 17 runs (63 to 64 atoms): 151 to 999 s each on 16 vCPUs (AMD EPYC).", "a search for resting places and paths, by the learned potential PET-MAD-S 1.6 (64 atoms): 1,639 s on 8 vCPUs (AMD EPYC).", "r²SCAN+rVV10 climbing elastic band in our DFT code, with a search for lower electronic states at its top, 5 runs (64 atoms): 1,832 to 3,135 s each on 16 vCPUs (AMD EPYC).", "single points in our DFT code, with searches for lower electronic states, by r²SCAN+rVV10, rev-vdW-DF2, RPBE, 5 runs (1 to 64 atoms): 330 to 1,037 s each on 16 vCPUs (AMD EPYC).", "HSE06+rVV10 single point in our DFT code, started from r²SCAN+rVV10's, with searches for lower electronic states, 5 runs (1 to 64 atoms): 39 to 73 s each on one H200.", "single points in our DFT code, with searches for lower electronic states, by r²SCAN+rVV10 (63 atoms): 265 s on 16 vCPUs (AMD EPYC).", "r²SCAN+rVV10 relaxation of the solid metal in our DFT code (1 atoms): 16 s on 8 vCPUs (AMD EPYC)."]}